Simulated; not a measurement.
{"formula": "Th2(BO4)(PO4)", "space_group": "P2_1/c", "property": "relaxed structure and formation energy", "method": {"name": "r²SCAN", "program": "our DFT code", "known_error": "On oxides and halides in our tests, it missed measured formation enthalpies by 0.07 eV per atom and volumes by 1% on average. Its competing phases and elements may have used any of our builds. Put on one zero, their energies agreed within 0.13 meV per atom in nine of ten, but about one magnetic run in fifty ended in another state."}, "notes": ["A learned potential took the relaxation's first steps, and DFT finished it. No distortion of lower symmetry was looked for, except any that an order of spins or orbitals brings, so the crystal may be unstable against one.", "The values with spin–orbit coupling rest on a further run, with no atom moved. All the others leave it out. In our tests on ThN and ThTe, the coupling raised the formation energy by 0.01 eV per atom in our DFT code, but by 0.06 and 0.03 in VASP.", "The hull is built from a list of measured and predicted phases of these elements, in the same method. Most of those were relaxed by a learned potential and then loosely by DFT, which in a few left the potential's cell as it was.", "In our tests the cohesive energies of Th to Cm missed by up to 1 eV per atom.", "A label such as Th1 counts that element's sites, in the structure's order.", "Our list of phases has no other structure of this formula, so none was compared.", "Thorium has no stable isotope, so this crystal is radioactive.", "The gap in r²SCAN is typically 20 to 30% too narrow, by our tests."], "values": {"formation_energy_eV_per_atom": -3.38, "energy_above_hull_meV_per_atom": 0, "cohesive_energy_eV_per_atom": 7.06, "band_gap_eV": 5.17, "gap_is_direct": false, "least_direct_gap_eV": 5.18, "density_g_per_cm3": 7.73, "volume_Å3_per_atom": 11.35, "magnetic_order": "none", "formation_energy_with_spin_orbit_eV_per_atom": -3.379, "band_gap_with_spin_orbit_eV": 5.07, "least_direct_gap_with_spin_orbit_eV": 5.09, "dimensions_of_bonding": 3, "is_polar": false, "nearest_neighbours_Å": {"B–O": 1.45, "P–O": 1.52, "Th–O": 2.23}, "neighbours": {"Th1": "10 O at 2.23 to 2.79 Å [2 more O at 3.23 to 3.26 Å]", "Th2": "9 O at 2.37 to 2.84 Å [1 more O at 3.39 Å]", "B": "4 O at 1.45 to 1.49 Å", "P": "4 O (1 at 1.52, 1 at 1.53 and 2 at 1.55 Å)", "O1": "1 B at 1.45 Å and 2 Th at 2.23 and 2.52 Å", "O2 and O4": "1 B at 1.48 to 1.49 Å and 3 Th at 2.37 to 2.70 Å", "O3": "1 B at 1.47 Å and 3 Th (1 at 2.40, 1 at 2.44 and 1 at 2.79 Å)", "O5": "1 P at 1.55 Å and 3 Th (1 at 2.64, 1 at 2.68 and 1 at 2.84 Å)", "O6 and O7": "1 P at 1.53 to 1.55 Å and 2 Th at 2.46 to 2.74 Å", "O8": "1 P at 1.52 Å and 1 Th at 2.38 Å"}, "shortest_distances_of_other_pairs_Å": {"Th–B": 2.97, "Th–Th": 3.82}, "lowest_mixture_of_other_formulas": [{"formula": "Th4(PO4)4(P2O7)", "space_group": "Pmc2_1", "share_of_atoms": 0.458, "formation_energy_eV_per_atom": -3.131, "structure_is_from": "the Materials Project"}, {"formula": "ThO2", "space_group": "Fm-3m", "share_of_atoms": 0.271, "formation_energy_eV_per_atom": -4.194, "structure_is_from": "the Materials Project"}, {"formula": "ThB4O8", "space_group": "C2/c", "share_of_atoms": 0.271, "formation_energy_eV_per_atom": -2.953, "structure_is_from": "the Materials Project"}], "energy_above_that_mixture_meV_per_atom": -9}, "measured": ["Measured at an unlisted temperature: a = 8.467 Å, b = 7.955 Å, c = 8.230 Å and β = 103.75° (Lipp and Burns, The Canadian Mineralogist, 2011; COD 9016136). The relaxed volume is 1.1% larger. In the measured cell, the relaxed fractional coordinates put every atom within 0.05 Å of its measured place.", "Measured: density 7.82 g/cm³ (monoclinic, single crystal, calculated from X-ray cell).", "Measured: volume 11.22 Å³/atom (diffraction)."], "structure": {"cell": {"a": 8.522, "b": 7.947, "c": 8.269, "beta": 103.49}, "sites": [["Th", "4e", 0.186, 0.1943, 0.0453], ["Th", "4e", 0.2393, 0.6835, 0.9231], ["B", "4e", 0.0317, 0.5586, 0.2165], ["P", "4e", 0.4559, 0.0452, 0.7829], ["O", "4e", 0.0553, 0.1065, 0.6511], ["O", "4e", 0.089, 0.5627, 0.4005], ["O", "4e", 0.1101, 0.6999, 0.1511], ["O", "4e", 0.144, 0.0877, 0.3222], ["O", "4e", 0.3591, 0.5754, 0.6754], ["O", "4e", 0.366, 0.19, 0.844], ["O", "4e", 0.3878, 0.0457, 0.5924], ["O", "4e", 0.4304, 0.6253, 0.3563]], "relaxed_in": "r²SCAN", "before_relaxation": {"source": "a measured one from the Crystallography Open Database", "space_group": "P2_1/c", "cell": {"a": 8.467, "b": 7.955, "c": 8.23, "beta": 103.75}, "sites": [["Th", "4e", 0.183, 0.1933, 0.0414], ["Th", "4e", 0.2419, 0.6829, 0.9236], ["B", "4e", 0.0326, 0.557, 0.2188], ["P", "4e", 0.4566, 0.0462, 0.7833], ["O", "4e", 0.0564, 0.1067, 0.6556], ["O", "4e", 0.0892, 0.5673, 0.4033], ["O", "4e", 0.1088, 0.6991, 0.1487], ["O", "4e", 0.1462, 0.0874, 0.3231], ["O", "4e", 0.3578, 0.5771, 0.6725], ["O", "4e", 0.3685, 0.1886, 0.8459], ["O", "4e", 0.3902, 0.0489, 0.5931], ["O", "4e", 0.4294, 0.6263, 0.3522]]}}, "notes_on_the_results": {"notes": ["Through its 10 O, Th1 shares a face with 1 Th, edges with 6 Th, 2 B and 1 P, and corners with 1 Th, 2 B and 2 P. Through its 9 O, Th2 shares a face with 1 Th, edges with 5 Th and 2 B, and corners with 1 Th, 1 B and 4 P. Through its 4 O, B shares edges with 4 Th, and corners with 3 Th. Through its 4 O, P shares an edge with 1 Th, and corners with 6 Th.", "The formation energy is relative to fcc Th, α-rhombohedral B, black P (measured enthalpies usually start from red P or else from white P, which lies higher) and O₂ molecules.", "The relaxed crystal is itself among the listed phases, one from the Materials Project, and the Materials Project or the COD lists a sample in its space group.", "No moments survive from a start with parallel spins.", "The band gap is indirect, from a point near k = (0.35, 0.04, −0.07) to a point near k = (0.32, 0.46, −0.26). The least direct gap lies at Γ. Here k is in the reciprocal axes of the conventional cell."]}, "run_times": {"relaxation_and_ground_state": ["The learned potential PET-MAD, first guess at the structure, which DFT may not use (48 atoms): 18 s on 4 vCPUs (AMD EPYC).", "Our DFT code, r²SCAN single point, 2 runs (48 atoms): 16 s (3×3×3 k-mesh, spin-polarised) and 23 s (80 k-points) on 16 vCPUs (AMD EPYC).", "Our DFT code, r²SCAN single point (48 atoms, 18 k-points): 25 s on 4 vCPUs (AMD EPYC).", "Our DFT code, r²SCAN relaxation (48 atoms, 3×3×3 k-mesh, 8 steps): 25 s on 16 vCPUs (AMD EPYC).", "Our DFT code, r²SCAN single point with band energies, 2 runs (48 atoms, 3×3×3 k-mesh): 23 s (bands at 30 k-points) and 26 s (bands at 54 k-points) on 16 vCPUs (AMD EPYC).", "Our DFT code, r²SCAN+SOC single point with band energies (48 atoms, 18 k-points, bands at 13 k-points): 53 s on 16 vCPUs (AMD EPYC).", "Together these used 47 vCPU-minutes."]}}